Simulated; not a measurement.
{"formula": "Y6Ni2Ru", "space_group": "Immm", "property": "relaxed structure and formation energy", "method": {"name": "r²SCAN", "program": "dft", "known_error": "On alloys and other crystals with few anions or none in our tests, it missed measured formation enthalpies by 0.05 eV per atom and volumes by 1.5% on average. Its competing phases and elements may have used any of our builds. Put on one zero, their energies agreed within 0.13 meV per atom in nine of ten, but about one magnetic run in fifty ended in another state."}, "notes": ["A learned potential took the relaxation's first steps, and DFT finished it. No distortion of lower symmetry was looked for, except any that an order of spins or orbitals brings, so the crystal may be unstable against one.", "The hull is built from a list of measured and predicted phases of these elements, in the same method. Most of those were relaxed by a learned potential and then loosely by DFT, which in a few left the potential's cell as it was.", "In our tests the cohesive energies of 22 transition metals missed by 0.4 eV per atom on average, and a compound carries its elements' errors in proportion.", "The states at the Fermi level are averaged over about 0.1 eV.", "A label such as Y1 counts that element's sites, in the structure's order.", "The formation energy is relative to hcp Y (ferromagnetic in r²SCAN, unlike the real metal; the moments lower that metal by about 40 meV per Y atom), ferromagnetic fcc Ni and hcp Ru.", "Our list of phases has no other structure of this formula, so none was compared."], "structure": {"cell": {"a": 9.407, "b": 9.56, "c": 9.505}, "sites": [["Y", "8l", 0, 0.1887, 0.1728], ["Y", "8m", 0.3169, 0, 0.2679], ["Y", "8n", 0.3265, 0.2539, 0], ["Ni", "4e", 0.1597, 0, 0], ["Ni", "4i", 0, 0, 0.384], ["Ru", "2b", 0, 0.5, 0.5], ["Ru", "2d", 0.5, 0, 0.5]], "relaxed_in": "r²SCAN", "before_relaxation": {"source": "a calculated one from the Alexandria database", "space_group": "Immm", "cell": {"a": 9.412, "b": 9.552, "c": 9.579}, "sites": [["Y", "8l", 0, 0.1915, 0.1726], ["Y", "8m", 0.3157, 0, 0.2645], ["Y", "8n", 0.3256, 0.2562, 0], ["Ni", "4e", 0.1588, 0, 0], ["Ni", "4i", 0, 0, 0.382], ["Ru", "2b", 0, 0.5, 0.5], ["Ru", "2d", 0.5, 0, 0.5]]}}, "values": {"formation_energy_eV_per_atom": -0.253, "energy_above_hull_meV_per_atom": 48, "cohesive_energy_eV_per_atom": 4.73, "band_gap_eV": 0.0, "states_at_fermi_level_per_eV_per_atom": 0.91, "unenhanced_sommerfeld_coefficient_mJ_per_K2_per_mol_of_atoms": 2.15, "density_g_per_cm3": 5.84, "volume_Å3_per_atom": 23.74, "magnetic_order": "none", "dimensions_of_bonding": 3, "is_polar": false, "nearest_neighbours_Å": {"Ni–Ni": 2.21, "Y–Ni": 2.7, "Y–Ru": 2.8}, "neighbours": {"Y1": "3 Ni (1 at 2.70 and 2 at 2.86 Å), 10 Y at 3.28 to 3.61 Å and 1 Ru at 3.40 Å", "Y2": "2 Ru at 2.80 and 3.07 Å, 2 Ni at 2.94 and 3.18 Å and 9 Y at 3.44 to 3.60 Å", "Y3": "3 Ni (1 at 2.89 and 2 at 3.07 Å), 1 Ru at 2.92 Å and 9 Y at 3.26 to 3.56 Å", "Ni1": "8 Y (4 at 2.86, 2 at 2.89 and 2 at 2.94 Å), 1 Ni at 3.00 Å and 1 Ru at 3.20 Å", "Ni2": "1 Ni at 2.21 Å and 8 Y (2 at 2.70, 4 at 3.07 and 2 at 3.18 Å)", "Ru1": "8 Y (4 at 2.92 and 4 at 3.07 Å) and 2 Ni at 3.20 Å", "Ru2": "8 Y (4 at 2.80 and 4 at 3.40 Å)"}, "lowest_mixture_of_other_formulas": [{"formula": "Y3Ru", "space_group": "Pnma", "share_of_atoms": 0.444, "formation_energy_eV_per_atom": -0.293, "structure_is_from": "the Materials Project"}, {"formula": "YNi", "space_group": "Pnma", "share_of_atoms": 0.333, "formation_energy_eV_per_atom": -0.374, "structure_is_from": "the Materials Project"}, {"formula": "Y3Ni", "space_group": "Pnma", "share_of_atoms": 0.222, "formation_energy_eV_per_atom": -0.206, "structure_is_from": "the Materials Project"}], "energy_above_that_mixture_meV_per_atom": 48}, "notes_on_the_results": {"notes": ["No lower state came from starting with parallel or opposed spins."]}, "run_times": {"relaxation_and_ground_state": ["The learned potential PET-OMat, first guess at the structure, which DFT may not use (18 atoms): 10 s on 4 vCPUs (AMD EPYC).", "r²SCAN single point, 2 runs (18 atoms): 18 s (72 k-points, light settings) and 50 s (3×3×3 k-mesh, spin-polarised) on 4 vCPUs (Intel Xeon).", "r²SCAN single point, 12 runs (18 atoms): from 10 s to 64 s (both of those: 72 k-points, spin-polarised, light settings) on 16 vCPUs, summing to 4.1 min.", "r²SCAN relaxation (18 atoms, 96 k-points, 5 steps): 21 s on 16 vCPUs (Intel Xeon).", "r²SCAN single point with band energies (18 atoms, 96 k-points, bands at 107 k-points): 14 s on 16 vCPUs (AMD EPYC).", "Together these used 80 vCPU-minutes."]}}